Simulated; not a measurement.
{"reaction": "BiMe2(OSiMe3) → BiMe2 + OSiMe3", "what": "Loss of OSiMe3 from dimethyl(trimethylsiloxo)bismuth as a radical, in the gas", "ligands": {"Me": "methyl", "OSiMe3": "trimethylsiloxo"}, "about": "Each species is calculated as one uncharged molecule in vacuum, in its lowest form found, whatever its form in a real solid, liquid or vapour. Molecules are chosen to fill series, and some have never been made.", "series": ["Loss of OSiMe3 from MMe2(OSiMe3) as a radical, in the gas", "Loss of X from BiMe2X as a radical, in the gas", "Loss of OSiMe3 from Bi(OSiMe3)Z2 as a radical, in the gas"], "method": {"program": "The DFT code, in Gaussian basis sets, with all electrons and scalar relativity (X2C).", "structures": "Shapes, conformers and spins were searched with the learned potential OrbMol-v2. The lowest few of each spin were then relaxed in PBE0-D3(BJ), which also gave the harmonic vibrations. That used x2c-TZVPPall on C and H, and the energies' basis on other atoms.", "energies": "Single points on those structures, each with a search for lower electronic states, in x2c-TZVPPall (quadruple zeta from K on) with added diffuse functions, and with no counterpoise correction. Open shells are unrestricted, and so is a singlet where that lowers it. Each species has the spin that is lowest in ωB97M-V, which is the main method. ωB97M(2) is a double hybrid.", "CCSD(T)": "On restricted Hartree–Fock orbitals, in x2c-TZVPPall, plus MP2's change on going to x2c-QZVPPall with added diffuse functions. Hf to Hg instead have cc-pwCVTZ-PP and cc-pwCVQZ-PP, with core potentials. The valence is correlated, with any shells just under it, and the rest is frozen. It isn't extrapolated to a complete basis.", "thermal_terms": "An ideal gas at 1 bar, of rigid rotors with PBE0-D3(BJ)'s unscaled harmonic vibrations. The entropy of modes under about 100 cm⁻¹ is damped by Grimme's formula. Only one conformer counts, so entropies and free energies of floppy molecules are rough. All the methods share these terms, and the spin–orbit shift.", "charges_and_bond_orders": "Intrinsic charges and spin populations come from the DFT code's own form of intrinsic atomic orbitals, and bond orders are Wiberg–Mayer indices in similar orbitals.", "spin_orbit_coupling": "Its shift is that of self-consistent two-component PBE0, in a triple-zeta basis with spin–orbit core potentials on heavy atoms. A light degenerate radical has its first-order lowering instead, and a free F, Cl or Br atom has its hydride's shift plus that lowering (an atom's from the DFT code's built-in PBE atom)."}, "check_against_measurements": "This reaction counts as unchecked, as the check had too few cases like it. On 36 measured main-group bond enthalpies (nearly all to H, halogens or alkyls, and none of them to Ga or In), ωB97M-V is off by a mean of 10 kJ/mol (3.1%), and passes the marks that were set beforehand.", "check_of_the_search": "Of 139 random reactions that were searched again, with 2.5 times the effort and other random starts, 0 of 263 species and 2 of 32 saddles came out over 4 kJ/mol lower. The largest fall in a barrier was 41 kJ/mol (13%). The reaction enthalpies moved by a mean of 0.1 kJ/mol (0.04%). That leaves out 1 whose repeat hadn't ended.", "products_less_reactants": {"enthalpy_at_298_K_kJ_per_mol": {"ωB97M-V": 319.4, "PBE0-D3(BJ)": 310.0, "r²SCAN-D4": 306.4, "ωB97M(2)": 330.8, "CCSD(T)": 330.2}, "agreement": "The 5 values agree on its sign. They span 24 kJ/mol, or 8% of ωB97M-V's.", "its_parts_kJ_per_mol": {"ωB97M-V electronic energy": 337.2, "spin–orbit shift": -10.8, "PBE0-D3(BJ) zero-point energy": -7.3, "heating to 298 K": 0.3}, "PBE0-D3(BJ)_entropy_at_298_K_J_per_mol_K": 174, "ωB97M-V_Gibbs_energy_at_1_bar_kJ_per_mol": {"298 K": 268, "500 K": 230, "700 K": 192}, "D3(BJ)_dispersion's_part_of_PBE0's_value_kJ_per_mol": 15.9}, "the_broken_bond_in_PBE0-D3(BJ)": {"ligand": "OSiMe3", "distances_Å": {"Bi–O": 2.076}, "bond_order": 0.7, "relaxed_force_constant_N_per_m": 254, "ligand's_intrinsic_charge_e": -0.53, "ligand's_Bader_charge_e": -0.64, "electronic_energy_to_part_the_unrelaxed_fragments_kJ_per_mol": 333, "their_relaxation_afterwards_kJ_per_mol": {"the rest": -1, "the ligand": -5}}, "ceilings_on_the_rate": {"method": "A rough ceiling, as no path was searched: the equilibrium constant, times the rate at which the two products would rejoin if every collision of hard spheres 5 Å across did so, and at most kT/h. A barrier to rejoining, a change of spin or the need to line up makes the real rate lower, perhaps by powers of ten. It's the forward rate alone, in the high-pressure limit, so a small molecule at a reactor's pressure can be far slower, and a surface far faster. The rates aren't checked against measurements, and an error of 10 kJ/mol changes one 8-fold at 300 °C. The methods share their entropies, whose error can be tenfold too, and isn't in the spread.", "200 °C": {"log10_of_the_rate_per_s": {"ωB97M-V": -16.2, "PBE0-D3(BJ)": -15.2, "r²SCAN-D4": -14.8, "ωB97M(2)": -17.5, "CCSD(T)": -17.4}, "spread_across_methods_in_powers_of_ten": 2.7, "in_ωB97M-V": {"set_by": "the products' parting", "ΔH_kJ_per_mol": 317, "log10_of_the_prefactor_of_exp(−ΔH/RT)_per_s": 18.8}}, "300 °C": {"log10_of_the_rate_per_s": {"ωB97M-V": -10.1, "PBE0-D3(BJ)": -9.2, "r²SCAN-D4": -8.9, "ωB97M(2)": -11.1, "CCSD(T)": -11.0}, "spread_across_methods_in_powers_of_ten": 2.2, "in_ωB97M-V": {"set_by": "the products' parting", "ΔH_kJ_per_mol": 316, "log10_of_the_prefactor_of_exp(−ΔH/RT)_per_s": 18.8}}, "400 °C": {"log10_of_the_rate_per_s": {"ωB97M-V": -5.7, "PBE0-D3(BJ)": -5.0, "r²SCAN-D4": -4.7, "ωB97M(2)": -6.6, "CCSD(T)": -6.6}, "spread_across_methods_in_powers_of_ten": 1.9, "in_ωB97M-V": {"set_by": "the products' parting", "ΔH_kJ_per_mol": 315, "log10_of_the_prefactor_of_exp(−ΔH/RT)_per_s": 18.7}}}, "species": [{"species": "BiMe2(OSiMe3)", "name": "dimethyl(trimethylsiloxo)bismuth", "formula": "C5H15BiOSi", "spin": "singlet", "starts_relaxed": {"by the learned potential": 32, "by DFT, until clearly higher": 3}, "in_PBE0-D3(BJ)": {"bonds_to_the_centre": [{"ligand": "Me", "count": 2, "distances_Å": {"Bi–C": 2.234}, "bond_order": 0.95, "relaxed_force_constant_N_per_m": 189, "ligand's_intrinsic_charge_e": -0.23}, {"ligand": "OSiMe3", "count": 1, "distances_Å": {"Bi–O": 2.076}, "bond_order": 0.7, "relaxed_force_constant_N_per_m": 254, "ligand's_intrinsic_charge_e": -0.53}], "angles_degrees": {"C–Bi–C": [93], "C–Bi–O": [91, 93]}, "centre's_charge_e": {"intrinsic": 1.0, "Bader": 1.25}, "dipole_moment_D": 1.99, "highest_filled_level_eV": -6.77, "orbital_gap_eV": 6.0, "zero_point_energy_kJ_per_mol": 488.8, "entropy_at_298_K_J_per_mol_K": 526, "strongest_harmonic_infrared_bands_[cm⁻¹,km/mol]": [[486, 44], [852, 181], [951, 626], [1270, 132], [3129, 48]], "atoms_Å": "Bi 0.000 0.000 0.000; C 1.097 -1.344 1.408; H 0.850 -1.017 2.417; H 2.171 -1.264 1.239; H 0.775 -2.373 1.260; C 0.865 1.847 0.927; H 0.369 2.730 0.528; H 0.695 1.775 2.000; H 1.934 1.900 0.719; C -4.073 -0.388 -0.293; Si -3.144 0.645 0.965; C -4.068 0.657 2.587; C -2.992 2.396 0.304; O -1.659 0.013 1.247; H -3.549 -0.409 -1.253; H -5.075 0.010 -0.472; H -4.177 -1.419 0.053; H -5.076 1.062 2.466; H -4.156 -0.355 2.989; H -3.545 1.267 3.326; H -2.444 3.032 1.003; H -3.975 2.844 0.142; H -2.464 2.417 -0.655"}}, {"species": "BiMe2", "name": "dimethylbismuth", "formula": "C2H6Bi", "spin": "doublet", "⟨S²⟩_in_ωB97M-V": 0.753, "starts_relaxed": {"by the learned potential": 16, "by DFT, until clearly higher": 1}, "in_PBE0-D3(BJ)": {"bonds_to_the_centre": [{"ligand": "Me", "count": 2, "distances_Å": {"Bi–C": 2.253}, "bond_order": 0.97, "relaxed_force_constant_N_per_m": 180, "ligand's_intrinsic_charge_e": -0.23}], "angles_degrees": {"C–Bi–C": [92]}, "centre's_charge_e": {"intrinsic": 0.46, "Bader": 0.62}, "centre's_intrinsic_spin_population": 1.03, "dipole_moment_D": 0.12, "highest_filled_level_eV": -5.34, "orbital_gap_eV": 3.03, "zero_point_energy_kJ_per_mol": 186.1, "entropy_at_298_K_J_per_mol_K": 333, "strongest_harmonic_infrared_bands_[cm⁻¹,km/mol]": [[478, 44], [803, 18], [1453, 11], [3060, 27], [3169, 14]], "atoms_Å": "Bi 0.000 0.000 0.000; C 0.480 -0.952 -1.985; H -0.381 -0.852 -2.646; H 0.712 -2.006 -1.841; H 1.336 -0.442 -2.425; C -0.292 2.024 -0.948; H -1.078 1.960 -1.699; H 0.639 2.332 -1.423; H -0.571 2.747 -0.183"}}, {"species": "OSiMe3", "name": "trimethylsiloxyl radical", "formula": "C3H9OSi", "smiles": "C[Si](C)(C)[O]", "spin": "doublet", "⟨S²⟩_in_ωB97M-V": 0.754}], "run_times": ["search over shapes, conformers and spins, with the learned potential OrbMol-v2, 3 runs (9 to 23 atoms): 21 to 175 s each on 4 vCPUs (AMD EPYC).", "PBE0-D3(BJ) relaxations and vibrations, in the DFT code (23 atoms): 622 s on 8 vCPUs (AMD EPYC).", "single points in four functionals, with PBE0's charges and bond orders, in the DFT code (23 atoms): 292 s on 8 vCPUs (AMD EPYC).", "PBE0-D3(BJ) relaxations and vibrations, in the DFT code, 2 runs (9 to 14 atoms): 65 to 160 s each on 4 vCPUs (AMD EPYC).", "single points in four functionals, with PBE0's charges and bond orders, in the DFT code, 2 runs (9 to 14 atoms): 63 to 90 s each on 4 vCPUs (AMD EPYC).", "PBE0 single points without and with spin–orbit coupling, in the DFT code (23 atoms): 23 s on 8 vCPUs (AMD EPYC).", "CCSD(T) in a triple-zeta basis, and MP2 in a quadruple-zeta one, in the DFT code (23 atoms): 389 s on 32 vCPUs (AMD EPYC).", "PBE0 single points without and with spin–orbit coupling, in the DFT code, 2 runs (9 to 14 atoms): 11 to 49 s each on 4 vCPUs (AMD EPYC).", "CCSD(T) in a triple-zeta basis, and MP2 in a quadruple-zeta one, in the DFT code, 2 runs (9 to 14 atoms): 61 to 172 s each on 16 vCPUs (AMD EPYC).", "PBE0-D3(BJ) single points of the two unrelaxed fragments, in the DFT code (14 atoms): 13 s on 8 vCPUs (AMD EPYC)."]}